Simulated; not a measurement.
{"formula": "PrRuSi2", "space_group": "P2_1/m", "property": "optical response and colour of a metal", "method": {"name": "r²SCAN", "program": "our DFT code", "known_error": "In our tests on 21 metals, its reflectance near 633 nm missed the measured one by 4 percentage points in the median, but by 19 to 28 in copper, TiN and AuAl₂, and in an earlier test by 38 in VN."}, "notes": ["The spectrum is that of independent particles, without local fields or spin–orbit coupling. The free electrons' damping isn't calculated, but taken as 0.1 eV. The transitions between bands are smeared by 0.1 eV, and their lifetimes, which would smooth peaks and dips, are left out.", "A reflectance is a flat surface's at normal incidence, and the colour is that of its mirror reflection in daylight. They and ε are means over polarisations. The film is free-standing and has that mean ε, and the sunlight is AM1.5G. The sphere is far smaller than the wavelength, and a value for a range is a mean over photon energy. The dip is the lowest clear local minimum from 390 to 750 nm, and its place is only rough.", "The 4f electrons of Pr are held in the core, so every transition from or to them is missing.", "The lowest plasmon is taken as the first energy at which ε₁ rises through zero with an ε₂ under 2, or under 5 if that zero is sharp. The strongest peak of energy loss can lie far higher. Over 8 eV ε₁ often grazes zero, so the plasmon can be many eV wide, and another zero could have counted. Its energy hasn't been tested against measurement.", "The remaining notes are on the crystal's structure and ground state.", "Pr is calculated as trivalent, with its 4f electrons held in the core, so their moment and levels are left out. Its PAW file is pslibrary's, regenerated with an added f projector that was set by agreement with VASP."], "caution": "The crystal's structure or ground state is in some doubt; see the notes after the results.", "structure": {"cell": {"a": 4.494, "b": 4.101, "c": 8.317, "beta": 102.31}, "sites": [["Pr", "2e", 0.09, 0.25, 0.2015], ["Ru", "2e", 0.3804, 0.25, 0.6114], ["Si", "2e", 0.4624, 0.25, 0.9072], ["Si", "2e", 0.8307, 0.25, 0.5066]], "relaxed_in": "r²SCAN", "starting_structure": "a measured one from the Crystallography Open Database"}, "values": {"unscreened_plasma_energy_of_free_electrons_eV": 3.65, "least_unscreened_plasma_energy_over_polarisations_eV": 2.93, "polarisation_of_plasmon_and_onset": "in the direction in which the crystal conducts best", "lowest_plasmon_eV": 16.55, "interband_onset_eV": null, "reflectance_percent": {"450 nm": 41, "550 nm": 44, "633 nm": 42, "650 nm": 42}, "permittivity_at_633_nm": {"ε1": 6.8, "ε2": 14}, "dip_in_reflectance": {"wavelength_nm": 460, "reflectance_percent": 41}, "interband_ε2": {"0.5 eV": 34, "0.75 eV": 29, "1 eV": 17, "1.25 eV": 17, "1.5 eV": 16, "2 eV": 14, "3 eV": 14, "5 eV": 9.6}, "colour_CIELAB": {"L*": 72, "a*": -2, "b*": 2, "C*": 3}, "sunlight_absorbed_by_an_opaque_piece_percent": 52, "daylight_through_a_10_nm_film_percent": 29, "width_of_hyperbolic_range_eV": 0.0, "absorption_of_a_small_sphere_in_water_um2_per_um3": {"400 to 700 nm": 13, "700 to 1350 nm": 6.8}, "mean_interband_ε2_from_800_to_2500_nm": 22}, "ground_state": {"method": "r²SCAN", "program": "our DFT code", "energy_above_hull_meV_per_atom": 0, "magnetic_order_without_4f_moments": "none"}, "notes_on_the_results": {"notes": ["The free electrons' plasma energy is 3.65 eV (4.1 along b, 3.8 nearly perpendicular to the bc plane and 2.9 at 10° from c). The plasmon is given for light polarised in the direction in which the crystal conducts best. That polarisation's ε₁ first rises through zero at 0.99 eV, but with an ε₂ of 19 that is too damped to count as a plasmon. The lowest zero that is sharp, or has little loss, is the plasmon at 16.55 eV.", "For light polarised in the direction in which the crystal conducts best, the ε₂ of the transitions between bands is already over 1 at 0.3 eV, the lowest energy that is looked at, so no onset is given. A clear window, in which it stays under 1 just above the plasmon, is looked for only where the plasmon lies under 5 eV.", "At 633 nm, depending on the polarisation, the reflectance runs from 40 to 45%, a contrast of 5 points.", "The absorption of a small sphere of it in water has no strong, clear peak between 0.5 and 5 eV, but rises to 49 μm² per μm³ by 5 eV. The sphere's plasmon needs ε₁ near −3.5 and a small ε₂.", "From 4.26 eV to 6.34 eV, ε₁ is negative for one polarisation and positive for another, and that is the widest of several such stretches. But to count as hyperbolic it has to be larger in size than ε₂ in both, and no such range is 0.05 eV wide. Within that stretch it comes nearest at 5.23 eV, where ε is −1.6 + 9.5i nearly perpendicular to the ab plane and 1.7 + 10i at 5° from a.", "The remaining notes are on the crystal's structure and ground state.", "Learned potentials relaxed some other structures of this formula and put them higher, and DFT didn't calculate them, so one may still be lower."]}, "run_times": {"this_property": ["Our DFT code, r²SCAN single point with independent-particle optics (8 atoms, 420 k-points, 64 empty bands): 22 min on 4 vCPUs (AMD EPYC)."]}}